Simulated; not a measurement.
{"material": "amorphous Zn₆₅Sn₃₅ oxide", "family": "amorphous oxide semiconductors", "design": {"base": "Zn", "second": "Sn", "second_percent": 35, "third": null, "third_percent": 0, "fourth": null, "fourth_percent": 0}, "nominal_atomic_percent": {"O": 57.45, "Sn": 14.89, "Zn": 27.66}, "method": "The learned potential PET-MAD-S 1.6 cooled 6 melts of about 101 atoms (starting temperature 3300 to 3800 K) at 72 to 230 K/ps, with its pressure corrected to DFT's, to 45% of their starting temperature, and then to 300 K in a few ps. r²SCAN+rVV10 then relaxed each glass's atoms and volume at 0 K. Springs kept the hot anions from pairing. So fast a quench leaves more disorder than a real glass has, and the composition may really crystallise or unmix. VASP then calculated the cells in r²SCAN+rVV10 at one k-point, without spin. A cell counts as relaxed if no force is over 0.15 eV/Å. A learned potential proposes how the ions follow a strain or a field, and directions in which it slides are pinned. That can leave one cell's modulus a fifth too high. The moduli are Voigt's averages, an upper bound. Neighbours are counted within 1.32 times the cation's usual distance to its three nearest anions, and their means are over the cations. The mean bond length averages each kind of bond's median. The formation energy is from the elements' crystals and molecules, whose runs had their own cutoff and k-meshes, with no correction. The electrons' responses are plain r²SCAN's. ε∞ is from our DFT code, by perturbation theory on a 3×3×3 mesh, with the cells as VASP had relaxed them. The ions' part of κ is VASP's, with Born charges from a finite field at one k-point. The spectrum is VASP's, of independent electrons on a 3×3×3 mesh, with the empty bands raised by HSE06's shift. Tauc's line is fitted where α is 30,000 to 200,000 per cm, and no gap is given where it ends well below the cells' lowest transitions. The index is at 633 nm, from our DFT code's ε∞, with that spectrum's dispersion.", "check_against_measurements": {"summary": "Against measurements on dense films and bulk glasses of oxides and oxynitrides, this method's mean error, and its root-mean-square error in a change, were: density 1% low and 5% (45 cases); Young's modulus 18% low and 21% (29 cases); index 1% high and 3% (34 cases); dielectric constant κ 3% low and 37% (76 cases); Tauc gap 13% low and 23% (31 cases, and 1 with no value). Over amorphous materials of all sorts, they were 1% high and 2% for 50 bond lengths, and 1% high and 13% for 53 coordination numbers. No formation energy or thermal conductivity was compared. Those cases had ε∞ from VASP's finite field at one k-point, so the index and κ with our DFT code's ε∞ haven't been compared with measurements.", "properties": {"density": {"bar": "met", "least_change_taken_as_resolved": "12%"}, "Young's modulus": {"bar": "missed, with an error in a change of 21% (23% among films), against a bar of 11% and 64% for predicting no change", "least_change_taken_as_resolved": "26%"}, "refractive index": {"bar": "missed, with an error in a change of 4.1% among films, against a bar of 3.5% and 19% for predicting no change", "least_change_taken_as_resolved": "7%"}, "dielectric constant κ": {"bar": "missed, with an error in a change of 37% (45% among films), against a bar of 15% and 90% for predicting no change", "least_change_taken_as_resolved": "57%"}, "mean bond length": {"bar": "missed, with an error in a change of 2.7% among films, against a bar of 2% and 22% for predicting no change", "least_change_taken_as_resolved": "4%"}, "mean coordination number": {"bar": "missed, with an error in a change of 13% (15% among films), against a bar of 10% and 69% for predicting no change", "least_change_taken_as_resolved": "17%"}}}, "density_g_per_cm3": {"mean": 6.083, "standard_error": 0.078, "cells": 6}, "youngs_modulus_gpa": {"mean": 107.299, "standard_error": 3.934, "cells": 6}, "refractive_index": {"mean": 2.128, "standard_error": 0.015, "cells": 4}, "static_dielectric_constant": {"mean": 14.021, "standard_error": 0.434, "cells": 4}, "mean_coordination": {"mean": 4.848, "standard_error": 0.051, "cells": 6}, "mean_bond_length_angstrom": {"mean": 2.022, "standard_error": 0.004, "cells": 6}, "formation_energy_ev_per_atom": {"mean": -1.648, "standard_error": 0.008, "cells": 6}, "reuss_lower_bound_on_youngs_modulus_gpa": 98.168, "neighbours": {"O": {"Sn": {"number": 1.496, "median_distance_angstrom": 2.059}, "Zn": {"number": 2.095, "median_distance_angstrom": 1.996}}, "Sn": {"O": {"number": 5.767, "median_distance_angstrom": 2.059}}, "Zn": {"O": {"number": 4.353, "median_distance_angstrom": 1.996}}}, "notes_on_the_results": {"remarks": ["1 of the 6 melts showed Bragg peaks at first, and ended amorphous only when cooled again, faster.", "HSE06's highest filled and lowest empty levels at Γ, which may be a defect's, lie 2.40, 2.42, 2.06, 2.34 eV apart in the cells. It puts the six levels on each side of the gap 1.22 eV further apart, on average, than r²SCAN does.", "No Tauc gap is given, since the fitted line ends below the cells' lowest transitions.", "The cells' own indices are 2.126, 2.086, 2.159, 2.140, and those cells' mean density is 6.030 g/cm³."]}, "run_times": ["r²SCAN response to a field in our DFT code, 4 runs (101 atoms): 29 to 30 s each on one H100."]}